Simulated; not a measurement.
{"formula": "Mg6RhAu5", "space_group": "Cmmm", "property": "relaxed structure and formation energy", "method": {"name": "r²SCAN", "program": "dft", "known_error": "On alloys and other crystals with few anions or none in our tests, it missed measured formation enthalpies by 0.05 eV per atom and volumes by 1.5% on average. Its competing phases and elements may have used any of our builds. Put on one zero, their energies agreed within 0.13 meV per atom in nine of ten, but about one magnetic run in fifty ended in another state."}, "notes": ["The values with spin–orbit coupling rest on a further run, with no atom moved. All the others leave it out.", "The hull is built from a list of measured and predicted phases of these elements, in the same method. Most of those were relaxed by a learned potential and then loosely by DFT, which in a few left the potential's cell as it was.", "In our tests the cohesive energies of 22 transition metals missed by 0.4 eV per atom on average, and a compound carries its elements' errors in proportion.", "The states at the Fermi level are averaged over about 0.1 eV.", "A label such as Mg1 counts that element's sites, in the structure's order.", "The formation energy is relative to hcp Mg, fcc Rh and fcc Au.", "Our list of phases has no other structure of this formula, so none was compared."], "values": {"formation_energy_eV_per_atom": -0.591, "energy_above_hull_meV_per_atom": 13, "cohesive_energy_eV_per_atom": 3.33, "band_gap_eV": 0.0, "states_at_fermi_level_per_eV_per_atom": 0.31, "unenhanced_sommerfeld_coefficient_mJ_per_K2_per_mol_of_atoms": 0.74, "density_g_per_cm3": 10.06, "volume_Å3_per_atom": 16.96, "magnetic_order": "none", "formation_energy_with_spin_orbit_eV_per_atom": -0.598, "band_gap_with_spin_orbit_eV": 0.0, "states_at_fermi_level_with_spin_orbit_per_eV_per_atom": 0.31, "dimensions_of_bonding": 3, "is_polar": false, "nearest_neighbours_Å": {"Mg–Rh": 2.74, "Mg–Au": 2.75}, "neighbours": {"Mg1": "6 Au (2 at 2.75, 2 at 2.82 and 2 at 2.88 Å), 2 Rh at 2.78 Å and 6 Mg (1 at 3.13, 4 at 3.22 and 1 at 3.26 Å)", "Mg2": "1 Rh at 2.74 Å, 7 Au at 2.78 to 2.87 Å and 6 Mg at 3.12 to 3.34 Å", "Rh": "8 Mg (4 at 2.74 and 4 at 2.78 Å) and 6 Au (2 at 3.20 and 4 at 3.23 Å)", "Au1": "8 Mg (4 at 2.78 and 4 at 2.82 Å), 2 Rh at 3.20 Å and 4 Au at 3.31 Å", "Au2": "8 Mg (2 at 2.75, 4 at 2.78 and 2 at 2.87 Å), 4 Au (2 at 3.20 and 2 at 3.32 Å) and 2 Rh at 3.23 Å", "Au3": "8 Mg (2 at 2.82, 4 at 2.83 and 2 at 2.88 Å) and 6 Au (2 at 3.16, 2 at 3.20 and 2 at 3.31 Å)"}, "lowest_mixture_of_other_formulas": [{"formula": "MgAu", "space_group": "Pm-3m", "share_of_atoms": 0.667, "formation_energy_eV_per_atom": -0.61, "structure_is_from": "the Materials Project"}, {"formula": "Mg2RhAu", "space_group": "P4/mmm", "share_of_atoms": 0.333, "formation_energy_eV_per_atom": -0.59, "structure_is_from": "OQMD"}], "energy_above_that_mixture_meV_per_atom": 13}, "structure": {"cell": {"a": 4.6, "b": 13.842, "c": 6.394}, "sites": [["Mg", "4k", 0, 0, 0.2451], ["Mg", "8n", 0, 0.3375, 0.2437], ["Rh", "2b", 0.5, 0, 0], ["Au", "2c", 0.5, 0, 0.5], ["Au", "4i", 0, 0.1635, 0], ["Au", "4j", 0, 0.1715, 0.5]], "relaxed_in": "r²SCAN", "before_relaxation": {"source": "a calculated one from the Alexandria database", "space_group": "P2/m", "cell": {"a": 4.545, "b": 6.762, "c": 7.144, "beta": 107.23}, "sites": [["Mg", "2i", 0, 0.2435, 0], ["Mg", "4o", 0.3376, 0.2433, 0.674], ["Rh", "1d", 0.5, 0, 0], ["Au", "1e", 0.5, 0.5, 0], ["Au", "2m", 0.1634, 0, 0.3285], ["Au", "2n", 0.1696, 0.5, 0.3408]]}}, "notes_on_the_results": {"notes": ["DFT reaches this structure both by itself and after a learned potential has taken the relaxation's first steps. No distortion of lower symmetry was looked for, except any that an order of spins or orbitals brings, so the crystal may be unstable against one.", "The crystal's relaxation began in space group P2/m with 12 atoms in the primitive cell, and ended within 0.03 Å of the higher symmetry of space group Cmmm.", "No lower state came from starting with parallel or opposed spins."]}, "run_times": {"relaxation_and_ground_state": ["The learned potential PET-MAD, first guess at the structure, which DFT may not use (12 atoms): 17 s on 4 vCPUs (AMD EPYC).", "r²SCAN single point, 7 runs (12 atoms): from 16 s (162 k-points, light settings) to 21 s (192 k-points, light settings) on 4 vCPUs (AMD EPYC), summing to 2.2 min.", "r²SCAN single point, 7 runs (spin-polarised, light settings): from 10 s (12 atoms, 162 k-points) to 24 s (24 atoms, 84 k-points) on 16 vCPUs (AMD EPYC), summing to 2.1 min.", "r²SCAN relaxation, 3 runs (12 atoms): from 10 s (72 k-points, 7 steps) to 30 s (440 k-points, 5 steps) on 16 vCPUs (AMD EPYC), summing to 53 s.", "r²SCAN single point with band energies (12 atoms, 216 k-points, bands at 320 k-points): 17 s on 16 vCPUs (AMD EPYC).", "r²SCAN single point with density of states (12 atoms, 96 k-points, 768-point k-mesh for the density of states): 16 s on 16 vCPUs (AMD EPYC).", "r²SCAN+SOC single point with density of states (12 atoms, 96 k-points, 768-point k-mesh for the density of states): 45 s on 16 vCPUs (AMD EPYC).", "Together these used 79 vCPU-minutes."]}}